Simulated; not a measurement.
{"formula": "KNaSO4", "space_group": "P3m1", "property": "band gap under pressure", "method": {"name": "r²SCAN, from cells of slightly less and more volume with the shape and atoms relaxed, at 0 K", "program": "dft", "known_error": "In our tests of r²SCAN on nine mostly stiff crystals without moments, the gap's dE/d ln V was on average 1.0 eV from the measured one and its dE/dP 7 meV per GPa, though a soft crystal's error per GPa can be many times that."}, "notes": ["The remaining notes are on the crystal's structure and ground state.", "The gap in r²SCAN is typically 20 to 30% too narrow, by our tests."], "values": {"gap_slope_with_pressure_meV_per_GPa": 138, "gap_slope_with_log_volume_eV": -5.58, "least_direct_gap_slope_with_log_volume_eV": -5.09, "hydrostatic_bulk_modulus_GPa": 40.3}, "structure": {"cell": {"a": 5.581, "c": 7.16}, "sites": [["K", "1a", 0, 0, 0], ["K", "1b", "1/3", "2/3", 0.3328], ["Na", "1a", 0, 0, 0.4988], ["Na", "1c", "2/3", "1/3", 0.7011], ["S", "1b", "1/3", "2/3", 0.7718], ["S", "1c", "2/3", "1/3", 0.2258], ["O", "1b", "1/3", "2/3", 0.9756], ["O", "1c", "2/3", "1/3", 0.0205], ["O", "3d", 0.1891, 0.8109, 0.6981], ["O", "3d", 0.8107, 0.1893, 0.2984]], "relaxed_in": "r²SCAN", "starting_structure": "a calculated one from the Materials Project"}, "ground_state": {"method": "r²SCAN", "program": "dft", "energy_above_hull_meV_per_atom": 14, "band_gap_eV": 6.01, "magnetic_order": "none"}, "notes_on_the_results": {"notes": ["With 2% less and more volume (steps of 0.02 in ln V), and the shape and atoms relaxed, the pressure changes by +0.85 and −0.76 GPa, which is a bulk modulus of 40.3 GPa. Each 1% of volume changes a by 0.31% and c by 0.38%.", "The r²SCAN gap changes by +112 meV when squeezed and by −111 meV when stretched, so dE/d ln V is −5.58 eV and dE/dP is 138.4 meV per GPa.", "The least direct gap changes by +103 meV when squeezed and by −101 meV when stretched, so its dE/d ln V is −5.09 eV and its dE/dP is 126.4 meV per GPa."]}, "run_times": {"this_property": ["r²SCAN relaxation in a fixed cell, 5 runs (14 atoms, 243 k-points): from 10 s (2 steps) to 22 s (5 steps) on 16 vCPUs (AMD EPYC), summing to 76 s.", "r²SCAN single point with band energies, 3 runs (14 atoms, 4×4×4 k-mesh): from 21 s (bands at 30 k-points) to 23 s (bands at 36 k-points) on 4 vCPUs (AMD EPYC), summing to 66 s.", "Together these used 25 vCPU-minutes."]}}